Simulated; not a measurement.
{"formula": "CaHfO3", "space_group": "P4mm", "property": "electric field gradients and quadrupole couplings", "method": {"name": "r²SCAN", "program": "dft", "known_error": "In our tests on 74 crystals, 83 quadrupole couplings of various elements lay typically 10% from the measured ones, and within 25% four times in five, though small ones can be far off."}, "notes": ["The gradients are for atoms at rest. Vzz is the tensor's principal value of largest size. A coupling is the size of eQVzz/h, for the isotope's tabulated quadrupole moment Q (Stone, IAEA, INDC(NDS)-0833, 2021). A site's number counts its element's sites in the structure's order.", "Spin–orbit coupling is left out, which can move the gradients at and beside Hf. In our tests it moved some heavy elements' by next to nothing, and Bi's in Bi₂Se₃ by over half.", "The remaining notes are on the crystal's structure and ground state.", "The gap in r²SCAN is typically 20 to 30% too narrow, by our tests."], "caution": "The crystal's structure or ground state is in some doubt; see the notes after the results.", "structure": {"cell": {"a": 4.041, "c": 4.233}, "sites": [["Ca", "1a", 0, 0, 0], ["Hf", "1b", 0.5, 0.5, 0.6009], ["O", "1b", 0.5, 0.5, 0.136], ["O", "2c", 0.5, 0, 0.6801]], "relaxed_in": "r²SCAN", "starting_structure": "a guess, made by putting other elements into a known structure and scaling its cell"}, "values": {"sites": {"Ca": {"Vzz_1e21_V_per_m2": 2.39, "asymmetry": 0.0, "isotope": "43Ca", "quadrupole_coupling_size_MHz": 2.36, "highest_NQR_line_MHz": 0.506}, "Hf": {"Vzz_1e21_V_per_m2": 4.79, "asymmetry": 0.0, "isotope": "177Hf", "quadrupole_coupling_size_MHz": 391, "highest_NQR_line_MHz": 83.7}, "O1": {"Vzz_1e21_V_per_m2": -1.83, "asymmetry": 0.0, "Vzz_axis": "along c (towards a neighbouring Hf)", "isotope": "17O", "quadrupole_coupling_size_MHz": 1.13, "highest_NQR_line_MHz": 0.34}, "O2": {"Vzz_1e21_V_per_m2": 1.17, "asymmetry": 0.09, "Vzz_axis": "at right angles to c", "isotope": "17O", "quadrupole_coupling_size_MHz": 0.723, "highest_NQR_line_MHz": 0.217}}}, "ground_state": {"method": "r²SCAN", "program": "dft", "energy_above_hull_meV_per_atom": 131, "magnetic_order": "none"}, "notes_on_the_results": {"notes": ["By Löwdin's projections, O1's p orbital along the axis of Vzz holds 1.68 electrons, and the two across it 1.68 each on average; O2's p orbital along the axis of Vzz holds 1.67 electrons, and the two across it 1.68 each on average. These counts move charge from anions to cations, so they compare only between sites with like neighbours, and to about 0.03 electron. In our tests an imbalance of under 0.2 electron followed the gradient poorly.", "The remaining notes are on the crystal's structure and ground state.", "The crystal's relaxation moved far from the starting structure.", "The crystal lies 131 meV per atom above another structure of this formula, one from the Materials Project in space group Pnma."]}, "run_times": {"this_property": ["r²SCAN single point with electric field gradients (5 atoms, 588 k-points): 7 s on 4 vCPUs (AMD EPYC).", "r²SCAN single point (5 atoms, 588 k-points): 7 s on 4 vCPUs (AMD EPYC).", "Together these used 56 vCPU-seconds."]}}